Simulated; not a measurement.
{"formula": "Ca2Pd6Sn", "space_group": "P-3m1", "property": "relaxed structure and formation energy", "method": {"name": "r²SCAN", "program": "dft", "known_error": "On alloys and other crystals with few anions or none in our tests, it missed measured formation enthalpies by 0.05 eV per atom and volumes by 1.5% on average. Its competing phases and elements may have used any of our builds. Put on one zero, their energies agreed within 0.13 meV per atom in nine of ten, but about one magnetic run in fifty ended in another state."}, "notes": ["A learned potential took the relaxation's first steps, and DFT finished it. No distortion of lower symmetry was looked for, except any that an order of spins or orbitals brings, so the crystal may be unstable against one.", "The values with spin–orbit coupling rest on a further run, with no atom moved. All the others leave it out.", "The hull is built from a list of measured and predicted phases of these elements, in the same method. Most of those were relaxed by a learned potential and then loosely by DFT, which in a few left the potential's cell as it was.", "In our tests the cohesive energies of 22 transition metals missed by 0.4 eV per atom on average, and a compound carries its elements' errors in proportion.", "The states at the Fermi level are averaged over about 0.1 eV.", "The formation energy is relative to fcc Ca, fcc Pd (ferromagnetic in r²SCAN, unlike the real metal; the moments lower that metal by about 10 meV per Pd atom) and grey Sn.", "Our list of phases has no other structure of this formula, so none was compared.", "r²SCAN puts grey tin, the reference for Sn, about 0.1 eV per atom too far below white tin, the metal (against the real difference in Mehl et al., arXiv:2010.07168). So a metal's formation energy can be about 0.1 eV too high for each Sn atom, as our fit to measured intermetallics also finds, with a wide scatter. That changes its energy above the hull only where elemental Sn is a competing phase."], "structure": {"cell": {"a": 5.718, "c": 6.026}, "sites": [["Ca", "2d", "1/3", "2/3", 0.169], ["Pd", "6i", 0.1744, 0.8256, 0.6788], ["Sn", "1a", 0, 0, 0]], "relaxed_in": "r²SCAN", "before_relaxation": {"source": "a calculated one from the Alexandria database", "space_group": "P-3m1", "cell": {"a": 5.796, "c": 6.022}, "sites": [["Ca", "2d", "1/3", "2/3", 0.1706], ["Pd", "6i", 0.1754, 0.8246, 0.6795], ["Sn", "1a", 0, 0, 0]]}}, "values": {"formation_energy_eV_per_atom": -0.609, "energy_above_hull_meV_per_atom": 60, "cohesive_energy_eV_per_atom": 4.17, "band_gap_eV": 0.0, "states_at_fermi_level_per_eV_per_atom": 0.32, "unenhanced_sommerfeld_coefficient_mJ_per_K2_per_mol_of_atoms": 0.75, "density_g_per_cm3": 8.15, "volume_Å3_per_atom": 18.96, "magnetic_order": "none", "formation_energy_with_spin_orbit_eV_per_atom": -0.604, "band_gap_with_spin_orbit_eV": 0.0, "states_at_fermi_level_with_spin_orbit_per_eV_per_atom": 0.33, "dimensions_of_bonding": 3, "is_polar": false, "nearest_neighbours_Å": {"Pd–Sn": 2.59, "Ca–Pd": 3.0}, "neighbours": {"Ca": "12 Pd (6 at 3.00, 3 at 3.35 and 3 at 3.45 Å) and 3 Sn at 3.45 Å", "Pd": "1 Sn at 2.59 Å, 6 Pd (2 at 2.73, 2 at 2.76 and 2 at 2.99 Å) and 4 Ca (2 at 3.00, 1 at 3.35 and 1 at 3.45 Å)", "Sn": "6 Pd at 2.59 Å and 6 Ca at 3.45 Å [distorted icosahedron]"}, "shortest_distances_of_other_pairs_Å": {"Ca–Ca": 3.88}, "lowest_mixture_of_other_formulas": [{"formula": "CaPd2", "space_group": "Fd-3m", "share_of_atoms": 0.5, "formation_energy_eV_per_atom": -0.716, "structure_is_from": "the Materials Project"}, {"formula": "Ca2Pd9Sn3", "space_group": "Cmcm", "share_of_atoms": 0.389, "formation_energy_eV_per_atom": -0.657, "structure_is_by_analogy": true}, {"formula": "Pd3Sn", "space_group": "Pm-3m", "share_of_atoms": 0.111, "formation_energy_eV_per_atom": -0.5, "structure_is_from": "the Materials Project"}], "energy_above_that_mixture_meV_per_atom": 60}, "notes_on_the_results": {"notes": ["No lower state came from starting with parallel spins."]}, "run_times": {"relaxation_and_ground_state": ["The learned potential PET-MAD, first guess at the structure, which DFT may not use (9 atoms): 11 s on 4 vCPUs (AMD EPYC).", "r²SCAN single point, 5 runs (9 atoms): from 8 s (180 k-points, light settings) to 24 s (600 k-points) on 4 vCPUs (Intel Xeon), summing to 65 s.", "r²SCAN relaxation (9 atoms, 288 k-points, 5 steps): 4 s on 16 vCPUs (AMD EPYC).", "r²SCAN single point with band energies (9 atoms, 336 k-points, bands at 189 k-points): 6 s on 16 vCPUs (AMD EPYC).", "r²SCAN single point with density of states (9 atoms, 5×5×5 k-mesh, 10×10×10 k-mesh for the density of states): 18 s on 4 vCPUs (Intel Xeon).", "r²SCAN+SOC single point with density of states (9 atoms, 5×5×5 k-mesh, 10×10×10 k-mesh for the density of states): 21 s on 16 vCPUs (Intel Xeon).", "Together these used 15 vCPU-minutes."]}}